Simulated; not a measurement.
{"formula": "Al4B6O15", "space_group": "R3", "property": "point defect", "of": {"defect": "Al on B's site", "site": ["B", "9b", 0.1968, 0.1356, 0.6579]}, "method": {"name": "r²SCAN supercell at one k-point, searched from several starting structures in PBEsol, relaxed in VASP, given its energies by single points in our DFT code, corrected for its size, and set against HSE06's band edges", "program": "VASP 6.6.1 for the supercells' structures, with our DFT code for their energies, our DFT code for the band edges and the permittivity, and pydefect 0.10.1 for the correction", "known_error": "This sort of defect wasn't checked systematically, but donors' levels deeper than 0.1 eV were 0.4 eV from measured ones on average, and anion vacancies' 0.6 eV; formation energies were 0.5 eV off for Schottky and Frenkel pairs, nearly all in halides, and a like calculation of neutral oxygen vacancies was 0.8 eV off. All those tests but the oxygen vacancies' had VASP's energies for the supercells, and not our DFT code's. The cells weren't relaxed again in our DFT code, which would usually change the energies only slightly. A capture's relaxation and emission peak are more sensitive to that."}, "notes": ["An electron that might trap itself beside it wasn't sought. This Al has its usual valence at a charge of 0, so at −2 the last electrons may be trapped on the host's atoms beside it. Only the nearest neighbours are listed, so longer bonds may be left out. HSE06 often makes so wide a gap too narrow, by a few tenths of an eV or, in the widest, by over 2 eV, so levels may lie further from one edge or both than is given, and one just inside the true gap may be missed. The edges' error also passes into the formation energies of charged states, and of those with a shallow or localised carrier.", "The remaining notes are on the crystal's structure and ground state.", "The gap in r²SCAN is typically 20 to 30% too narrow, by our tests."], "caution": "Some of these results are doubtful; see the notes after them.", "structure": {"cell": {"a": 11.44, "c": 6.48}, "sites": [["Al", "3a", 0, 0, 0], ["Al", "9b", 0.0243, 0.7675, 0.0578], ["B", "9b", 0.185, 0.0422, 0.3136], ["B", "9b", 0.1968, 0.1356, 0.6579], ["O", "9b", 0.0578, 0.155, 0.1805], ["O", "9b", 0.0702, 0.6844, 0.2594], ["O", "9b", 0.1549, 0.1176, 0.8594], ["O", "9b", 0.1622, 0.0274, 0.5254], ["O", "9b", 0.1748, 0.7979, 0.8999]], "relaxed_in": "r²SCAN", "starting_structure": "a calculated one from the Materials Project"}, "values": {"host_band_gap_eV": 7.76, "stable_charges": [0, -2], "further_charges_may_be_stable": true, "transition_levels": [{"charges": "0/-2", "above_valence_band_eV": 6.18, "below_conduction_band_eV": 1.58}], "formation_energy_with_fermi_level_at_valence_band_top_eV": {"0": 1.67, "-1": 8.15, "-2": 14.04}, "formation_energy_with_fermi_level_in_mid_gap_eV": 1.67, "growth_for_these_energies": {"favours_the_defect": "most", "chemical_potentials_from_elements_at_0_K_eV": {"Al": -6.71, "B": -4.77}, "in_equilibrium_with": ["solid Al₈O₅(BO₄)(BO₃)₃"]}, "opposite_growth": {"chemical_potentials_from_elements_at_0_K_eV": {"Al": -2.3, "B": -0.19}, "in_equilibrium_with": ["solid B₂O₃ from the Materials Project"], "adds_to_formation_energy_eV": 0.16}, "capture_of_a_carrier": {"charge_before": -2, "captures": "hole", "zero_phonon_line_eV": 5.88, "relaxation_energy_eV": 1.77, "mean_phonon_energy_meV": 102, "huang_rhys_factor": 17.4, "classical_barrier_to_nonradiative_capture_eV": 2.4, "emission_peak_if_radiative_eV": 4.12, "emission_width_at_300_K_eV": 1.02}}, "ground_state": {"method": "r²SCAN", "program": "our DFT code", "energy_above_hull_meV_per_atom": 0, "magnetic_order": "none"}, "notes_on_the_results": {"notes": ["Charges from +2 to −2 were calculated, in a supercell of 100 atoms whose images lie 10.9 Å apart. There, at one mean-value k-point, away from Γ, VASP relaxed 19 defect structures with PBEsol, and then, with r²SCAN, the best at each charge that the defect held. A relaxation stops, often at its first step in the second functional, once it is predicted to gain under 4 meV more in the first or 8 meV in the second, and that gain is counted. One that runs out of steps may have up to 50 meV left. The size correction (after Kumagai and Oba) uses a static permittivity of 5.2 to 6.0 by axis. Of two sites it is on the one that is lowest at a charge of 0, by 0.06 eV in PBEsol. Its other charges were started only there, and on another site its levels may differ.", "Aligned by the mean electrostatic potential, HSE06's valence-band top lies 0.90 eV below r²SCAN's, and its conduction-band bottom 0.27 eV above r²SCAN's, whose gap is 6.59 eV with the supercell's settings. Unless it is said below, a deep level stays put while those edges move, so its depth changes by that edge's shift.", "The formation energies and levels are from single points in our DFT code with r²SCAN, at the same k-point, on the structures that VASP relaxed: the perfect cell's and the defect's at charges of +2, +1, 0, −1 and −2. The elements' energies are our DFT code's too, as the chemical potentials are. The structures, the spins, the orbitals that decide which states count and the relaxation that follows a capture are VASP's. So are r²SCAN's own gap and band edges above, and the energy by which the perfect crystal traps a carrier, which therefore compares only roughly with the energies here.", "The level (0/−2) takes more than one electron at once (negative U), and there the charge −1 lies 0.30 eV higher.", "At a charge of 0, it has 4 O at 1.68 to 1.94 Å, where B had 3 O at 1.35 to 1.39 Å, and lies 0.6 Å off the site. At a charge of +1, with one unpaired electron and 79% of the atoms' spin on two O, it has 4 O at 1.69 to 1.88 Å, where B had 3 O at 1.35 to 1.39 Å, and lies 0.7 Å off the site. At a charge of −2, it has 3 O at 1.77 to 1.81 Å, where B had 3 O at 1.35 to 1.39 Å, and lies 1.1 Å off the site.", "At a charge of −2 the defect can capture a hole from the valence-band top, which frees 5.88 eV. The atoms then move, by 1.9 amu^½ Å in mass-weighted distance, and give 1.77 eV to phonons, so the emission peaks at 4.12 eV. Of that relaxation, 0.33 eV is the correction for the cell's size, mostly for the ions' polarisation beyond it. The motion and its forces are only those within the cell. By the forces that set off that motion, the phonons' mean energy is 102 meV, and so the Huang–Rhys factor is 17. That makes the band 1.00 eV wide at half its height in the cold, and 1.02 eV at 300 K. The two states' parabolas cross 2.4 eV up, which is the classical barrier to capture without light. Any error in HSE06's gap passes into these energies. This capture is at the level (−1/−2), 5.88 eV above the valence-band top and 1.88 eV below the conduction-band bottom. That isn't among the levels above, since the state at a charge of −1 misses being stable by 0.30 eV where it comes nearest. In that state, with one unpaired electron and 62% of the atoms' spin on one B, one Al and one O, it has 3 O at 1.73 Å, where B had 3 O at 1.35 to 1.39 Å, and lies 0.9 Å off the site. Stiff modes rule the phonons' mean energy, so the Huang–Rhys factor is a lower bound. The hole is taken from its band's edge, though by this method it first traps itself in this crystal, by 0.89 eV, which would lower the zero-phonon line by as much. In our tests in GaN, this method's emission peaks were 0.15 to 0.9 eV too low.", "At a charge of +1, but for the move of the valence-band top to HSE06's, holes are bound hardly more deeply than in the perfect crystal, if at all, and may lie on the host. So that charge isn't counted. Whether a charge more positive than 0 is stable isn't known, since that turns on an energy that this method can't give.", "These numbers aren't settled, and are only for information. With the Fermi level at the valence-band top, the formation energy came out at 2.24 eV at a charge of +2 and 0.70 eV at +1. Counted from the valence-band top, the runs put the level (+1/0) at 0.98 eV.", "O₂ is taken as no richer than at 1000 K and 1 bar, and all else is at 0 K. With the Fermi level less than 0.74 eV below the conduction-band bottom its energy is below zero, so it would form until it had pushed the Fermi level back. The supercell's shape and volume were held, and the strain around this Al reaches its images, so the formation energies may be too high or too low."]}, "run_times": {"this_property": ["Our DFT code, r²SCAN single point, 7 runs: from 15 s (25 atoms, 54 k-points) to 85 s (100 atoms, 1 k-point, spin-polarised, charged cell) on 4 vCPUs, summing to 5.4 min.", "Our DFT code, HSE06 single point (25 atoms, 3×3×3 k-mesh): 25 s on 16 vCPUs (AMD EPYC).", "Our DFT code, r²SCAN single point with band energies (25 atoms, 80 k-points, bands at 4 k-points): 16 s on 4 vCPUs (AMD EPYC).", "Our DFT code, r²SCAN DFPT Γ-point phonons, permittivity and Born charges with their ground state (25 atoms, 54 k-points, further k-points of its own for the field's response): 46 s on 16 vCPUs (AMD EPYC).", "pydefect, finite-size charge corrections, 20 runs: 2 to 3 s each on 4 vCPUs, summing to 41 s.", "Its runs, timed or not, include those on the perfect crystal, and any on an element, but not those behind its hull of competing phases."]}}